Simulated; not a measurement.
{"formula": "Na2Te2O5", "space_group": "C2/c", "property": "point defect", "of": {"defect": "interstitial O"}, "method": {"name": "HSE06 supercell at one k-point, with the atoms held where r²SCAN left them after a search in PBEsol, and corrected for its size", "program": "VASP 6.6.1, with our DFT code for the band gap and the permittivities, and pydefect 0.10.1 for the correction", "known_error": "This sort of defect wasn't checked systematically, but donors' levels deeper than 0.1 eV were 0.3 eV from measured ones on average, and anion vacancies' 0.5 eV; it binds localised holes less deeply than our study in r²SCAN, by up to 2 eV in the widest gaps."}, "notes": ["Charges from 0 to −2 were calculated, in a supercell of 72 atoms whose images lie 9.8 Å apart. There, at one mean-value k-point, away from Γ, VASP relaxed nine defect structures with PBEsol, and then, with r²SCAN, the best at each charge that the defect held. A relaxation stops, often at its first step in the second functional, once it is predicted to gain under 4 meV more in the first or 8 meV in the second, and that gain is counted. One that runs out of steps may have up to 50 meV left. The size correction (after Kumagai and Oba) uses a static permittivity of 6 to 40 by axis.", "Only its likeliest places were calculated, so a lower one may have been missed. Only the nearest neighbours are listed, so longer bonds may be left out.", "The remaining notes are on the crystal's structure and ground state.", "The gap in r²SCAN is typically 20 to 30% too narrow, by our tests."], "caution": "Some of these results are doubtful; see the notes after them.", "structure": {"cell": {"a": 23.513, "b": 4.894, "c": 9.741, "beta": 102.63}, "sites": [["Na", "8f", 0.0511, 0.0174, 0.4111], ["Na", "8f", 0.1709, 0.0068, 0.706], ["Te", "8f", 0.06, 0.4954, 0.1779], ["Te", "8f", 0.1896, 0.4114, 0.4537], ["O", "8f", 0.046, 0.47, 0.861], ["O", "8f", 0.0523, 0.1194, 0.1549], ["O", "8f", 0.1459, 0.4958, 0.248], ["O", "8f", 0.1475, 0.0989, 0.4621], ["O", "8f", 0.2469, 0.252, 0.3654]], "relaxed_in": "r²SCAN", "starting_structure": "a measured one from the Crystallography Open Database"}, "values": {"host_band_gap_eV": 4.09, "stable_charges": [0, -2], "further_charges_may_be_stable": true, "transition_levels": [{"charges": "0/-2", "above_valence_band_eV": 2.58, "below_conduction_band_eV": 1.51}]}, "ground_state": {"method": "r²SCAN", "program": "our DFT code", "energy_above_hull_meV_per_atom": 0, "magnetic_order": "none"}, "notes_on_the_results": {"notes": ["VASP then ran HSE06 on four of the defect's structures and on the perfect cell, with the atoms held. Those are the states that were stable in r²SCAN or might become so, and the hybrid hasn't tested any other charge. The valence-band top is the perfect cell's highest level, moved by r²SCAN's step from its k-point to the true top, and the gap of 4.1 eV is HSE06's by our DFT code. These values leave out spin–orbit coupling, which narrows the ground state's gap by 0.04 eV.", "As the Fermi level rises through the gap, the defect's charge goes from 0 to −2. (0/−2) lies 2.58 eV above the valence-band top and 1.51 eV below the conduction-band bottom. It takes more than one electron at once, but there the charge −1 lies 0.08 eV higher, so near that a negative U isn't shown. No positive state was found to be stable in the gap.", "Counting from the valence-band top, the study from r²SCAN's energies, in the same gap, has (0/−1) unsettled at 2.18 eV; (−1/−2) at 2.73 eV. That study's energy at a charge of −1 isn't plain r²SCAN's, whose self-interaction tends to spread a carrier. The trapped hole's energy is taken from its orbital, as calculated in the same structure without that carrier.", "At a charge of −2, it has 2 Te at 2.09 to 2.20 Å and 2 Na at 2.36 to 2.43 Å. At a charge of 0, it has 1 Te at 1.80 Å and 1 Na at 2.32 Å.", "At a charge of −2, HSE06 leaves a force of 0.7 eV/Å, net of any in the perfect cell, on an atom, so that state might gain up to some tenths of an eV by relaxing. With self-interaction taken out, the study in r²SCAN traps a hole 2.73 eV from the valence-band top, at a charge of −1. Methods can differ by half an eV or more on such a carrier, even on one structure.", "No run was made at a positive charge, since the search stops where PBEsol shows no level of the defect's own for more holes, so such a state isn't ruled out.", "HSE06 often makes so wide a gap too narrow, by a few tenths of an eV or, in the widest, by over 2 eV, so levels may lie further from one edge or both than is given, and one just inside the true gap may be missed."]}, "run_times": {"this_property": ["Our DFT code, r²SCAN single point (36 atoms, 25 k-points): 34 s on 4 vCPUs (Intel Xeon Platinum 8259CL).", "Our DFT code, HSE06 single point with band energies (36 atoms, 10 k-points, bands at 4 k-points): 4.7 min on 16 vCPUs (Intel Xeon).", "Our DFT code, r²SCAN single point with band energies (36 atoms, 36 k-points, bands at 4 k-points): 36 s on 4 vCPUs (Intel Xeon 6975P-C).", "Our DFT code, r²SCAN DFPT Γ-point phonons, permittivity and Born charges with their ground state (36 atoms, 25 k-points, further k-points of its own for the field's response): 8 s on one H100 GPU.", "pydefect, finite-size charge corrections, 17 runs: 2 to 9 s each on 4 vCPUs (AMD EPYC), summing to 55 s.", "Its runs, timed or not, include those on the perfect crystal, and the semilocal search for the defect's structures."]}}